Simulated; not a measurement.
{"film": "amorphous In–Zn oxide (In:Zn = 1:3)", "defect": "one H in an oxygen vacancy", "method": "Plane-wave PAW DFT in VASP 6.6.1, with the potentials In_d, Ga_d_GW, Zn, O and H, at 450 eV, in a periodic amorphous cell of about 72 metal atoms, made self-consistent at the one k-point (¼, ¼, ¼). Each run begins with a rough one in PBEsol, which in a charged cell gives a BRMIX warning, as it starts from neutral atoms. Every run is a single point at a structure that r²SCAN relaxed in our DFT code, in a cell that a learned potential had quenched. A defect's structure is a minimum from a search about one site. It needn't be the lowest there, nor its charge the stable one. The cell has one defect for about 100 O, and a uniform background cancels any charge. Its O are matched to the perfect film's by the least movement, which also names any vacant site, and a distance from the defect is from the nearest of that site and its H. r²SCAN and LAK are meta-GGAs, and HSE06 is a screened hybrid. A shift is a core electron's binding energy, as XPS sees it, less its element's mean in the perfect cell. An initial-state shift has no hole, and is that of the depth of r²SCAN's 1s level, for the metals too. A shift with the hole comes from the cost in total energy of taking an electron from one atom's O 1s, In 3d, Ga 2p or Zn 2p shell and out of the cell, while the valence electrons relax, without spin, and the atoms and the other core electrons are held. That cost less the 1s level's depth is set against its mean over eight O, or two atoms of that metal, drawn at random from the perfect cell, and the difference is added to the initial-state shift. A defect's cell is aligned with the perfect one on the levels of the half of the atoms that lie furthest from the defect. The atoms described are any hydroxyl's O, the nearest metal to any H on metal and, where electrons are trapped, the nearby metal or pair of metals whose spheres gain most s electrons in r²SCAN. Beside an H, those must also match the metals that hold the electrons in our DFT code. If that leaves no O or no metal, the most changed one is added, which is that within 4 Å whose 1s level the defect moves most, up or down. In, Ga and Zn count as bonded to O within 2.65, 2.35 and 2.5 Å, and to H within 2.45, 2.2 and 2.25, and H to O within 1.3.", "film's_making": "The film is modelled by 7 cubic, periodic and stoichiometric cells of 153 atoms, with no surface and no hydrogen of their own. A learned potential cooled each from a melt, at 30 K/ps from 1,900 to 700 K, at no pressure. Most compositions were cooled more slowly, but those like this one then tend to crystallise. 3 more of this film's cells were dropped for beginning to crystallise. r²SCAN relaxed the cells to zero pressure, though a cube keeps a shear stress of about 1 GPa, and aged them: it put a vacancy (neutral, and +2) or a proton at each O, or a hydride beside each metal atom, relaxed, undid that and relaxed again, and kept any form that was over 0.04 eV lower with no O–O or metal–metal bond. A wider search can still find lower ones. A sputtered or ALD film isn't made so, and its structure may differ.", "known_errors": "An initial-state shift can have the wrong sign beside a defect: in our first 450 or so defects, r²SCAN's hole added 0.4 to 1.0 eV at a hydroxyl, and took 0.3 to 1.0 eV from a metal with trapped electrons, 0.2 ± 0.1 from a hydride's metal and 0.1 ± 0.2 from an O beside a vacancy. Beside a charged defect that was alone, with no free carriers, the shifts would be roughly 0.2 eV higher for each positive charge and lower for each negative one, which can be 100% of them, and that isn't added. The few drawn atoms leave the zero of the shifts with a hole unsure by about 0.04 eV, or 8% of a shift of 0.5 eV. In five defects' cells, a cutoff of 600 eV or four k-points moved r²SCAN's shifts by at most 0.01 eV, or 2% of their mean size. Between gases, such shifts were within about 5% of those of PySCF with all electrons, though each metal had only two or three gases. No larger cell was tried, and no second code has repeated a film.", "lab_check": "Against hydroxyls' measured O 1s shifts in eight crystalline hydroxides and oxyhydroxides, r²SCAN's were 14% (0.16 eV) off on average, mostly too small, which passes our bar of 25%. LAK's and HSE06's were 12% off. In amorphous InGaZnO₄, ZnGa₂O₄ and ZnAl₂O₄, seven separations of O 1s from a metal's line, less the same in that metal's own oxide, were 92% (0.23 eV) off in r²SCAN, which misses that bar, though the sources themselves scatter by 0.1 to 0.3 eV. The shifts of metal–metal bonds in GaSe and InSe had the right sign and were 33% too small, but are too few for a test. No shift at a vacancy or a hydride was checked.", "series": "XPS shifts: single H atoms in oxygen vacancies in amorphous In–Zn oxide (In:Zn = 1:3)", "cell": {"name": "cell 4, site 144", "atoms_with_no_defect": "In18 Zn54 O81", "side_Å": 12.36, "film's_density_g/cm³": 6.03}, "charge": "+1", "hydrogen_is": "H on metal", "metals_about_the_vacant_site_in_the_perfect_film": "Zn4", "atoms_within_4_Å_of_the_defect_or_described_below,_by_their_numbers_in_this_cell,_xyz_in_Å": "the vacant site: 0.10 0.26 -0.18; H 152: 0.00 0.00 0.00; Zn 32: -0.94 -0.82 -1.06; Zn 60: 0.79 -1.15 1.05; Zn 25: 1.46 1.07 -1.97; Zn 28: -0.30 1.19 2.20; O 82: 1.73 0.32 1.97; O 108: 2.28 2.04 -0.54; O 92: -0.23 -2.45 -1.66; O 138: -2.22 1.28 1.66; O 88: -2.75 -1.31 -0.52; O 116: -1.81 0.05 -2.67; O 149: 1.93 -2.54 0.33; O 109: -0.19 -2.42 2.20; O 99: 2.17 -0.59 -2.65; Zn 58: -3.32 0.36 0.29; Zn 43: 1.69 -2.32 -1.73; O 150: 0.26 2.04 -3.13; O 119: -2.01 2.96 -0.85; O 126: 0.53 2.92 2.33; Zn 59: -2.71 1.68 -2.14; In 9: 2.53 2.36 1.69; Zn 57: -2.13 3.21 1.21", "about_this_form": ["The film doesn't go back once this defect is undone, so its changes include a lasting rearrangement."], "atoms": [{"line": "O 1s of atom 82", "is": "the most changed O within 4 Å", "neighbours_(and_how_many_O_each_metal_has)": "Zn at 1.97 Å (3 O), In at 2.10 Å (5 O), In at 2.21 Å (6 O), Zn at 2.23 Å (4 O)", "from_the_defect_Å": 2.64, "in_the_perfect_film": "Zn at 1.94 Å (4 O), In at 2.03 Å (5 O), In at 2.14 Å (6 O)", "moved_from_there_Å": 0.72, "initial-state_shift_in_r²SCAN_eV": 0.27, "of_which_the_change_from_the_perfect_film_eV": 0.57, "shift_with_the_hole_eV": {"r²SCAN": 0.13, "LAK": 0.15, "HSE06": 0.16}}, {"line": "Zn 2p of atom 32", "is": "the nearest metal to an H on metal", "neighbours": "O at 1.87, 1.95 and 2.02 Å; H at 1.64 Å; nearest metal Zn at 2.75 Å", "from_the_defect_Å": 1.64, "in_the_perfect_film": "O at 1.89, 1.90, 1.94 and 2.05 Å; nearest metal In at 2.93 Å", "moved_from_there_Å": 0.16, "initial-state_shift_in_r²SCAN_eV": 0.6, "of_which_the_change_from_the_perfect_film_eV": 0.98, "shift_with_the_hole_eV": {"r²SCAN": 0.09, "LAK": 0.02, "HSE06": 0.08}}], "other_atoms_within_4_Å": {"columns": "the atom (and its neighbours), its distance from the defect in Å, its initial-state shift in r²SCAN, and the change in that from the perfect film, in eV", "rows": ["Zn 60 (3 O and 1 H, was 4 O) 1.75 0.75 0.86", "Zn 25 (3 O, was 4 O) 2.39 0.67 0.81", "Zn 28 (4 O) 2.52 0.49 0.57", "O 108 (In2Zn2) 2.84 -0.05 0.16", "O 92 (Zn3) 2.97 -0.65 -0.15", "O 138 (Zn4) 3.06 0.30 0.41", "O 88 (InZn3) 3.09 -0.17 -0.02", "O 116 (InZn3) 3.14 0.33 0.07", "O 149 (In2Zn2) 3.21 0.11 0.11", "O 109 (In2Zn2) 3.28 0.18 0.10", "O 99 (InZn3) 3.33 0.29 0.12", "Zn 58 (4 O) 3.35 0.13 0.16", "Zn 43 (4 O) 3.35 -0.37 -0.06", "O 150 (Zn4) 3.45 0.22 0.15", "O 119 (Zn4) 3.49 -0.09 -0.28", "O 126 (In2Zn2) 3.69 -0.14 -0.12", "Zn 59 (4 O) 3.71 0.28 -0.03", "In 9 (6 O) 3.72 -0.04 0.16", "Zn 57 (4 O) 3.95 -0.08 -0.17"]}, "initial-state_shifts_in_r²SCAN_of_the_cell's_80_O": {"mean_change_from_the_perfect_film_of_the_12_within_4_Å_eV": 0.09, "greatest_eV": {"here": 0.65, "at_the_same_sites_in_the_perfect_film": 0.7}, "number_over_+0.8_eV": {"here": 0, "at_the_same_sites_in_the_perfect_film": 0}}, "rough_addition_to_the_shifts_beside_the_defect_if_it_were_alone,_with_no_background_or_free_carriers,_as_a_point_charge_in_the_film's_calculated_static_permittivity_eV": 0.2, "mean_seconds_for_one_hole_on_16_vCPUs,_with_the_last_two_starting_from_r²SCAN's_orbitals": {"the start in PBEsol": 204, "r²SCAN": 396, "LAK": 568, "HSE06": 2280}, "run_times": ["r²SCAN ground state, with core levels and field gradients, in VASP, 2 runs (153 atoms): 417 to 556 s each on 16 vCPUs (AMD EPYC).", "single points with a core hole in r²SCAN, then LAK, then HSE06, in VASP, 2 runs (153 atoms): 2,869 to 4,031 s each on 16 vCPUs (AMD EPYC).", "LAK ground state, with core levels and field gradients, in VASP (153 atoms): 490 s on 16 vCPUs (Intel Xeon).", "HSE06 ground state, with core levels and field gradients, in VASP (153 atoms): 1,750 s on 16 vCPUs (Intel Xeon)."]}